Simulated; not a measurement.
{"formula": "CaGaNpCl6", "space_group": "P-31c", "property": "Mössbauer parameters", "of": {"nucleus": "237Np"}, "method": {"name": "r²SCAN", "program": "dft", "known_error": "In our tests its isomer shifts missed 6 measured ones by 6 mm/s on average, of a range of 92."}, "notes": ["The parameters are for atoms at rest. They are calculated with harder PAW data than usual. Velocities are for the γ ray of 59.54 keV. They are calculated without the U, on the structure and in the magnetic order that r²SCAN+U gave. The coupling is eQVzz, for the ground level's tabulated quadrupole moment Q of +3886 mb (Stone, IAEA, INDC(NDS)-0833, 2021).", "The isomer shift is against NpAl₂, from the density at the nucleus by a straight line that is fitted to the measured shifts of 6 sites. So few sites, of which only one is in a metal, make the known error itself unsure. The one of Np(VI) was missed by 16 mm/s when it was left out of the fit. We haven't compared this nucleus's calculated couplings with measured ones.", "Spin–orbit coupling is left out, which can move the gradients at and beside Np. In our tests it moved some heavy elements' by next to nothing, and Bi's in Bi₂Se₃ by over half.", "The gradients are those of the magnetic state, whose order, uneven filling of the orbitals or slight distortion can give a site a gradient or an asymmetry that the structure's symmetry forbids.", "The remaining notes are on the crystal's structure and ground state.", "The ground state's moments on neptunium are the spins alone, without the orbital moments that spin–orbit coupling brings. The real moments on neptunium, and their order, may be quite different, or they may vanish.", "With spin–orbit coupling a gap in r²SCAN+U is usually too narrow, so it needn't be nearer the real one than the gap without.", "r²SCAN+U can choose the wrong magnetic order, or give one to a crystal that really has none."], "caution": "The crystal's structure or ground state is in some doubt; see the notes after the results.", "values": {"sites": {"Np": {"isomer_shift_mm_per_s": 30, "quadrupole_coupling_mm_per_s": null}}}, "structure": {"cell": {"a": 7.202, "c": 12.483}, "sites": [["Ca", "2c", "1/3", "2/3", 0.25], ["Ga", "2b", 0, 0, 0], ["Np", "2d", "2/3", "1/3", 0.25], ["Cl", "12i", -0.0028, 0.3556, 0.6315]], "relaxed_in": "r²SCAN+U (U = 1 eV on Np)", "starting_structure": "a calculated one from the Alexandria database"}, "ground_state": {"method": "r²SCAN+U", "program": "dft", "energy_above_hull_meV_per_atom": 96, "magnetic_order": "ferromagnetic", "kind_of_order_is_decided_in_this_method": false}, "notes_on_the_results": {"notes": ["At Np the calculation gives a quadrupole coupling eQVzz of +31.23 mm/s, from Vzz = +16.0 along c and η = 0, with Vzz in 10²¹ V/m².", "No quadrupole coupling is given as a value, since the f shell may be partly filled, and this calculation can't be relied on for which of its orbitals are filled.", "No hyperfine field is given, since at Np it usually comes mostly from the 5f electrons' orbital moment, which needs spin–orbit coupling.", "The remaining notes are on the crystal's structure and ground state.", "The magnetic order is undecided, since the lowest states are too close to rank with confidence. The spins lie 7.2 Å or more apart and hardly couple, so they would be paramagnetic at all but the lowest temperatures.", "The electrons with a U may settle in several states, and this is the lowest that a search found in this cell."]}, "run_times": {"this_property": ["r²SCAN single point (18 atoms, 32 k-points, spin-polarised): 86 s on 4 vCPUs (Intel Xeon).", "r²SCAN single point (18 atoms, 75 k-points, spin-polarised): 74 s on 16 vCPUs (Intel Xeon).", "r²SCAN single point with electric field gradients (18 atoms, 75 k-points, spin-polarised, 800 eV cutoff): 60 s on 16 vCPUs (Intel Xeon).", "Together these used 41 vCPU-minutes."]}}